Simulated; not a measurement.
{"formula": "Fr6Co2O5", "space_group": "Cm", "property": "relaxed structure and formation energy", "method": {"name": "r²SCAN+U+rVV10 (U = 2.3 eV on Co)", "program": "dft", "known_error": "On oxides and halides with a U in our tests, it missed measured formation enthalpies by 0.03 eV per atom and volumes by 2% on average."}, "notes": ["DFT took every step of the relaxation. No distortion of lower symmetry was looked for, except any that an order of spins or orbitals brings, so the crystal may be unstable against one.", "The values with spin–orbit coupling rest on a further run, with no atom moved and the spins started along c. All the others leave it out.", "The hull is built from a list of measured and predicted phases of these elements, in the same method. Most of those were relaxed by a learned potential and then loosely by DFT, which in a few left the potential's cell as it was.", "The energies of the metals with a U, and of O₂, F₂ and Cl₂, each have a shift that is fitted to measured formation enthalpies.", "A label such as Fr1 counts that element's sites, in the structure's order.", "The formation energy is relative to bcc Fr (a calculated form, as the solid has never been made), Co's fitted energy and O₂'s fitted energy.", "Nearly all the compounds of Fr from which the hull is built are copies of like elements' compounds, so a missing competing phase is likelier than usual.", "Francium has no stable isotope, so this crystal is radioactive.", "Its gap is called direct or indirect in the zone of the magnetic cell, which is twice as large as the crystal's primitive cell and folds its bands.", "In our tests on oxides, the gap in r²SCAN with a U missed measured ones by 0.5 eV on average, and was about as often too wide as too narrow.", "r²SCAN+U+rVV10 can choose the wrong magnetic order, or give one to a crystal that really has none."], "caution": "Some of these results are doubtful; see the notes after them.", "values": {"formation_energy_eV_per_atom": -1.241, "energy_above_hull_meV_per_atom": 9, "band_gap_eV": 1.39, "gap_is_direct": false, "least_direct_gap_eV": 1.41, "density_g_per_cm3": 7.39, "volume_Å3_per_atom": 26.56, "magnetic_order": "antiferromagnetic", "kind_of_order_is_decided_in_this_method": true, "net_moment_μB_per_formula_unit": 0.0, "formation_energy_with_spin_orbit_eV_per_atom": -1.25, "band_gap_with_spin_orbit_eV": 1.41, "dimensions_of_bonding": 3, "is_polar": true, "nearest_neighbours_Å": {"Co–O": 1.83, "Fr–O": 2.94}, "neighbours": {"Fr1": "5 O (2 at 3.07, 2 at 3.52 and 1 at 4.02 Å), 2 Co at 3.32 and 3.77 Å and 7 Fr (1 at 3.88, 2 at 3.94 and 4 at 4.05 Å) [4 more O at 4.65 to 4.78 Å]", "Fr2": "5 O (2 at 3.13, 1 at 3.31 and 2 at 3.59 Å) and 1 Co at 3.41 Å", "Fr3": "4 O at 2.94 to 3.10 Å [FrO₄, with angles of 96, 100, 106 and 141°]", "Fr4": "5 O at 2.98 to 3.18 Å", "Co1 and Co2": "3 O at 1.83 to 1.94 Å [CoO₃ trigonal plane]", "O1": "2 Co at 1.94 Å (165° apart) and 4 Fr (2 at 2.98, 1 at 3.31 and 1 at 4.02 Å)", "O2 and O3": "1 Co at 1.83 Å and 6 Fr (5 at 2.94 to 3.18 and 1 at 3.52 to 3.59 Å)"}, "shortest_distances_of_other_pairs_Å": {"Fr–Fr": 3.71, "Co–Co": 3.85}, "lowest_mixture_of_other_formulas": [{"formula": "Fr4CoO3", "space_group": "P-1", "share_of_atoms": 0.615, "formation_energy_eV_per_atom": -1.239, "structure_is_by_analogy": true}, {"formula": "Fr2CoO2", "space_group": "P2_1/c", "share_of_atoms": 0.385, "formation_energy_eV_per_atom": -1.269, "structure_is_by_analogy": true}], "energy_above_that_mixture_meV_per_atom": 9}, "structure": {"cell": {"a": 7.507, "b": 12.489, "c": 7.414, "beta": 96.58}, "sites": [["Fr", "2a", 0, 0, 0], ["Fr", "2a", 0.2885, 0, 0.5987], ["Fr", "4b", 0.1394, 0.2877, 0.8055], ["Fr", "4b", 0.1377, 0.2623, 0.3064], ["Co", "2a", 0.4397, 0, 0.1207], ["Co", "2a", 0.8337, 0, 0.5011], ["O", "2a", 0.6149, 0, 0.3343], ["O", "4b", 0.3503, 0.1292, 0.0343], ["O", "4b", 0.4303, 0.3703, 0.5759]], "relaxed_in": "r²SCAN+U+rVV10 (U = 2.3 eV on Co)", "before_relaxation": {"source": "a guess, made by putting other elements into another crystal's structure, with its cell estimated from like compounds, by learned potentials and a fit to DFT's volumes", "space_group": "Cm", "cell": {"a": 7.654, "b": 12.614, "c": 7.508, "beta": 96.95}, "sites": [["Fr", "2a", 0, 0, 0], ["Fr", "2a", 0.2876, 0, 0.6204], ["Fr", "4b", 0.1362, 0.2882, 0.8178], ["Fr", "4b", 0.1394, 0.2601, 0.3191], ["Co", "2a", 0.4386, 0, 0.138], ["Co", "2a", 0.8287, 0, 0.5114], ["O", "2a", 0.6107, 0, 0.3502], ["O", "4b", 0.3515, 0.1289, 0.0456], ["O", "4b", 0.4286, 0.3708, 0.5884]]}}, "notes_on_the_results": {"notes": ["Through its 3 O, each Co shares a corner with 1 Co (Co–O–Co 165°). That count leaves out Fr.", "Another structure of this formula, one built by analogy with a form of Cs₆Fe₂O₅, in space group C2/m, is level with the crystal, and has nearly the same volume.", "The relaxed crystal is itself among the listed phases, one built by analogy with a form of Cs₆Fe₂O₅.", "Occupations of the d shells' natural orbitals, out of 1 for each spin, with U = 2.3 eV on Co: Co1, majority 1.00 × 2, 0.99 × 2, 0.95 and minority 0.99, 0.87, 0.24, 0.18, 0.10; Co2, majority 1.00 × 2, 0.99 × 2, 0.95 and minority 0.99, 0.87, 0.24, 0.18, 0.10.", "The electrons with a U may settle in several states, and this is the lowest that a search found in this cell."]}, "run_times": {"relaxation_and_ground_state": ["r²SCAN+U+rVV10 single point, 15 runs: from 62 s (13 atoms, 16 k-points, light settings) to 4.2 min (13 atoms, 3×3×3 k-mesh, spin-polarised) on 4 vCPUs (Intel Xeon), summing to 36 min.", "r²SCAN+U+rVV10 single point, 21 runs (spin-polarised): from 35 s (26 atoms, 12 k-points, light settings) to 5.1 min (26 atoms, 64 k-points) on 16 vCPUs (Intel Xeon), summing to 35 min.", "r²SCAN+U+rVV10 search for the lowest filling of the orbitals, 2 runs (spin-polarised, light settings): 1.8 min (26 atoms, 4 k-points) and 3.6 min (13 atoms, 8 k-points) on 4 vCPUs (Intel Xeon).", "r²SCAN+U+rVV10 relaxation, 3 runs (spin-polarised, 8 steps): from 5.1 min (13 atoms, 30 k-points) to 11 min (13 atoms, 60 k-points) on 16 vCPUs (Intel Xeon), summing to 24 min.", "r²SCAN+U+rVV10 single point with band energies, 3 runs (26 atoms, spin-polarised): from 1.8 min (8 k-points, bands at 13 k-points) to 11 min (64 k-points, bands at 68 k-points) on 16 vCPUs (Intel Xeon), summing to 18 min.", "r²SCAN+U+rVV10+SOC single point with band energies (26 atoms, 8 k-points, bands at 13 k-points): 16 min on 16 vCPUs (Intel Xeon).", "Together these used 27 vCPU-hours."]}}